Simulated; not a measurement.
{"property": "core-level binding energies and their shifts (XPS)", "surface": "β-Si₃N₄(0001) with 6.0 NH₂ and 6.0 NH per nm²", "species": "What this step leaves on the surface.", "step": "Co-reactant's ligand exchange, on β-Si₃N₄(0001) with 6.0 NH₂ and 6.0 NH per nm²: first Hf(NMe₂)₄ binds at N–H and loses NMe₂ as HNMe₂; then NH₃ replaces the grafted group's NMe₂ with NH₂, releasing HNMe₂; and in this step NH₃ replaces the grafted group's NMe₂ with NH₂, releasing HNMe₂", "equation": "N–Hf(NH₂)(NMe₂)₂* + NH₃ → N–Hf(NH₂)₂(NMe₂)* + HNMe₂", "notation": "A star marks what is bound to the surface. The atoms before a grafted atom count the surface's hydrogens that its ligands have taken, and it may be bonded to more. NMe₂ is dimethylamido.", "molecules": ["Hf(NMe₂)₄, tetrakis(dimethylamido)hafnium (TDMAH)", "NH₃, ammonia", "HNMe₂, dimethylamine"], "structure_from": "r²SCAN+rVV10 in our DFT code relaxed it, after a search with a learned potential. In that functional the step's energy is +0.17 eV, where a negative one is downhill. That doesn't show that the step occurs, and the product may have lower forms.", "series": ["Core levels after a step on β-Si₃N₄(0001) with 6.0 NH₂ and 6.0 NH per nm²: first M(NMe₂)₄ binds at N–H and loses NMe₂ as HNMe₂; then NH₃ replaces the grafted group's NMe₂ with NH₂, releasing HNMe₂; and in this step NH₃ replaces the grafted group's NMe₂ with NH₂, releasing HNMe₂, changing the central atom M", "Core levels after a step on β-Si₃N₄(0001) with 6.0 NH₂ and 6.0 NH per nm²: first HfL₄ binds at N–H and loses L as HL; then NH₃ replaces the grafted group's L with NH₂, releasing HL; and in this step NH₃ replaces the grafted group's L with NH₂, releasing HL, changing the ligand L", "Core levels after a step on β-Si₃N₄(0001) with 6.0 NH₂ and 6.0 NH per nm²: NH₃ replaces one NMe₂ of grafted Hf(NMe₂)₄ after another, changing the number of ligands already replaced"], "slab": "The slab was cut from the bulk crystal, with five atomic planes. Its lowest layers are held at the bulk's places, and their cut bonds are capped with H. Its top was annealed with the learned potential PET-MAD-S 1.6, and r²SCAN+rVV10 then chose among several forms. Here its cell has 45 Si, 72 N, 54 H, Hf and 2 C in all, on 1.50 nm², which makes 0.67 of the added species per nm². The crystal's own narrow channels run straight through the slab, to its held back.", "definition": "A binding energy is the energy that takes one electron out of that atom's core shell, with the other electrons relaxed and the nuclei held, as in the main line of an X-ray photoelectron spectrum (XPS). It counts from the clean face's vacuum level, with the substrate's own lines held where they are on the clean face, as spectra are aligned in practice. A measured spectrum counts from the sample's Fermi level, and so lies several eV lower, so it's the distances between the lines here, the substrate's included, that compare with one. A shift is this line less the other, so that a positive one is a higher binding energy. Its initial-state part is the change in the depth of the shell's Kohn–Sham level without a hole, and its final-state part is the rest, which is negative where the hole is better screened. Satellites, multiplets and vibrations are left out.", "method": "Plane-wave PAW DFT in VASP 6.6.1, in r²SCAN, HSE06 and PBEsol, all on that one structure, with a cutoff of 450 eV, real-space projectors, Gaussian smearing of 0.05 eV, the Γ point, and the Coulomb kernel cut off across the vacuum. The PAW files are Si_GW, N_GW, H, Hf_sv_GW and C. Each energy is the difference of two self-consistent total energies, with and without the hole (ΔSCF). The hole is spherical and has no spin, and the rest of the core is frozen. The runs have no spin. The electron leaves the slab. Our own classical correction turns the thin slab, with a hole in every cell, into a thick solid with one hole. It treats the hole as a charge in a layered dielectric (after Komsa and Pasquarello, Phys. Rev. Lett. 110, 095505, 2013), whose permittivity is the slab's own answer to a field in r²SCAN. With a hole the bands' fillings are held, with few or no empty bands, so VASP's warnings of too few bands and of their order are expected. The energy is minimised until a step gains under 3 meV, or for at most 16 steps (twice, if those still gain over 30), in PBEsol from the ground state's orbitals, and then in each other functional from the last one's. That aims at the state which grows out of the ground state, though where the hole pulls an empty level down, electrons can drift into it. Charges are Bader's, from critic2, and count the hole's own. They're only a rough guide to a shift, since a hole makes its atom's basin swell, and the border between two atoms of one element moves easily. So a species' gain of Bader electrons overstates what the hole draws from the slab, most of all where its atom is bonded to the surface. A bond here is a distance within about 0.4 Å of the sum of two covalent radii.", "scale": "The calculation gives only differences, so each functional is made to match one measured line of each element, which no shift depends on: Hf 4f7/2 at 14.2 eV from the Fermi level in hafnium (as given by the X-Ray Data Booklet), with HSE06 made to match r²SCAN on HfCl4 gas instead; N 1s at 405.52 eV in NH3 gas (as given by Jana and Herbert, 2023); C 1s at 290.84 eV in CH4 gas (as given by Wang and Chong, 2025); Si 2p3/2 at 107.1 eV in SiH4 gas (our estimate from the 107.3 eV that Ozaki et al., 2016 give for Si 2p, which we take for the doublet's centre). ", "known_errors": "Our lab check was on OH, water and small molecules on oxides, half of them on TiO₂. r²SCAN missed 14 measured shifts between two lines of one element in one sample by 0.30 eV on average, or 11% of their mean size (HSE06 by 0.31 eV and PBEsol by 0.29 eV), and by 1.1 at most, and had the right sign in 14 of the 14 of 0.2 eV or more. It missed 4 distances between lines of unlike elements by 0.34 eV on average, or 0.16% (HSE06 by 0.26 eV and PBEsol by 0.53 eV), and by 0.5 at most. That met our own marks. It had no case like this one, with such a species on this sort of substrate, so these values' errors may be larger. A transition metal's own line in a compound is less sure: r²SCAN missed 6 measured shifts of Ti, Cr, Fe and Co between gases by 0.45 eV on average, or 18% (HSE06 by 0.30 eV). The scale of Hf is set in a metallic crystal, and carries over to other materials less well. On such scales r²SCAN's binding energies of gases were off from measurements by -0.1 to +0.1 eV for Sn, -1.2 to -0.3 eV for Ti, -1.1 to -0.3 eV for Cr, +0.3 to +0.4 eV for Fe and +0.2 to +0.9 eV for Co (at most 0.3%), and no other element was tested. A distance between such a line and another element's has that error too, and shifts between like compounds should be surer. On the molecules by which we chose the PAW files, r²SCAN's shifts differed on average from those of all-electron PySCF, whose whole core relaxes, by 0.04 eV for Hf (2%; 3 molecules; 0.25 eV in the final-state part alone), 0.04 eV for N (1%; 8 molecules; 0.02 eV in the final-state part alone), 0.05 eV for C (1%; 10 molecules; 0.03 eV in the final-state part alone) and 0.18 eV for Si (7%; 6 molecules; 0.11 eV in the final-state part alone). In tests on a few insulators and semiconductors, a line moved by 0.03 eV on average and 0.16 at most with the holes twice as far apart, at the same coverage (21 holes, in PBEsol); by 0.03 eV on average and 0.10 at most with a thicker slab (9 holes, in PBEsol); by 0.01 eV on average and 0.08 at most with a finer k-mesh (15 holes, in PBEsol); by 0.03 eV on average and 0.13 at most with a cutoff of 600 eV and exact projectors (9 holes, in r²SCAN). Between our thin slabs of one compound, the distance of the substrate's own lines from each other varies by up to about 0.4 eV (0.7 in SrTiO₃). No shift of a surface species from a free molecule was checked against measurements, and such a one also has the error of the face's vacuum level. The lines are for this coverage, and include the field of the species in the other cells. In three PBEsol tests outside metals, a quarter of the coverage moved a line by 0.14 to 0.37 eV, or 14 to 27% of the species' change to the vacuum level. A line also depends on its structure: bonds 0.02 Å shorter moved one molecule's Hf 4f by 0.22 eV.", "substrate": {"about": "Its own lines are of a hole on one atom near the clean slab's middle, which is only 4 Å under its outermost atoms, moved by their initial-state shifts to the mean of that element's atoms there.", "binding_energy_eV": {"Si 2p3/2": {"r²SCAN": 104.67, "HSE06": 104.68, "PBEsol": 104.55}, "N 1s": {"r²SCAN": 400.42, "HSE06": 400.44, "PBEsol": 400.55}}, "standard_deviation_of_those_atoms'_levels_in_r²SCAN_eV": {"Si": 0.05, "N": 0.1}, "electronic_permittivity_in_the_slab's_middle_in_r²SCAN": 4.0, "change_of_the_vacuum_level_from_the_clean_face's_in_r²SCAN_eV": 0.62}, "lines": [{"line": "Hf 4f7/2", "atom": "Hf1", "which_is": "Hf in C2H10HfN3, bonded to 3 N, and to 3 N of the surface", "atoms_like_it_with_itself": 1, "bond_lengths_ang": {"N": [2.05, 2.06, 2.11], "surface N": [2.13, 2.52, 2.75]}, "height_over_the_clean_face's_outermost_heavy_atom_ang": 1.4, "binding_energy_eV": {"r²SCAN": 19.21, "HSE06": 19.15, "PBEsol": 18.88}, "shifts": [{"from": "free Hf(NMe2)4's Hf bonded to 4 N", "eV": {"r²SCAN": -0.99, "HSE06": -1.04, "PBEsol": -1.03}, "initial-state_part_in_r²SCAN_eV": -0.29, "final-state_part_in_r²SCAN_eV": -0.7}], "in_r²SCAN": {"bader_charge_without_and_with_the_hole_e": [2.44, 2.47], "species'_gain_of_bader_electrons_with_the_hole": 0.38, "correction_for_the_hole's_images_already_included_eV": 2.33}}, {"line": "N 1s", "atom": "N2", "which_is": "N in C2H10HfN3, bonded to 2 C and Hf", "atoms_like_it_with_itself": 1, "bond_lengths_ang": {"C": [1.45, 1.45], "Hf": [2.06]}, "hydrogen_bonds": ["accepted from N, 2.36 Å from the H"], "height_over_the_clean_face's_outermost_heavy_atom_ang": 2.1, "binding_energy_eV": {"r²SCAN": 401.24, "HSE06": 401.26, "PBEsol": 401.43}, "shifts": [{"from": "the substrate's own line", "eV": {"r²SCAN": 0.82, "HSE06": 0.83, "PBEsol": 0.88}, "initial-state_part_in_r²SCAN_eV": 0.43, "final-state_part_in_r²SCAN_eV": 0.39}, {"from": "free Hf(NMe2)4's N bonded to 2 C and Hf", "eV": {"r²SCAN": -1.72, "HSE06": -1.74, "PBEsol": -1.7}, "initial-state_part_in_r²SCAN_eV": -0.92, "final-state_part_in_r²SCAN_eV": -0.8}], "in_r²SCAN": {"bader_charge_without_and_with_the_hole_e": [-1.3, -1.2], "species'_gain_of_bader_electrons_with_the_hole": 0.16, "correction_for_the_hole's_images_already_included_eV": 2.42}}, {"line": "C 1s", "atom": "C3", "which_is": "C in C2H10HfN3, bonded to 3 H and N", "atoms_like_it_with_itself": 2, "bond_lengths_ang": {"H": [1.09, 1.1, 1.1], "N": [1.45]}, "height_over_the_clean_face's_outermost_heavy_atom_ang": 2.6, "binding_energy_eV": {"r²SCAN": 289.14, "HSE06": 289.13, "PBEsol": 289.12}, "shifts": [{"from": "free Hf(NMe2)4's C bonded to 3 H and N (the mean of 8 such atoms, at 290.92 eV in r²SCAN, which lie from 290.85 to 290.98)", "eV": {"r²SCAN": -1.78, "HSE06": -1.8, "PBEsol": -1.77}, "initial-state_part_in_r²SCAN_eV": -0.92, "final-state_part_in_r²SCAN_eV": -0.86}], "in_r²SCAN": {"bader_charge_without_and_with_the_hole_e": [0.39, -0.75], "species'_gain_of_bader_electrons_with_the_hole": 0.11, "range_of_the_like_atoms'_initial-state_shifts_from_this_one_eV": [0.0, 0.12], "correction_for_the_hole's_images_already_included_eV": 2.46}}, {"line": "N 1s", "atom": "N4", "which_is": "N in C2H10HfN3, bonded to 2 H and Hf", "atoms_like_it_with_itself": 2, "bond_lengths_ang": {"H": [1.01, 1.01], "Hf": [2.05]}, "height_over_the_clean_face's_outermost_heavy_atom_ang": 2.8, "binding_energy_eV": {"r²SCAN": 401.0, "HSE06": 401.0, "PBEsol": 401.09}, "shifts": [{"from": "the substrate's own line", "eV": {"r²SCAN": 0.58, "HSE06": 0.56, "PBEsol": 0.54}, "initial-state_part_in_r²SCAN_eV": -0.26, "final-state_part_in_r²SCAN_eV": 0.84}, {"from": "free NH3's N bonded to 3 H", "eV": {"r²SCAN": -4.52, "HSE06": -4.52, "PBEsol": -4.43}, "initial-state_part_in_r²SCAN_eV": -1.97, "final-state_part_in_r²SCAN_eV": -2.55}], "in_r²SCAN": {"bader_charge_without_and_with_the_hole_e": [-1.4, -1.27], "species'_gain_of_bader_electrons_with_the_hole": 0.16, "range_of_the_like_atoms'_initial-state_shifts_from_this_one_eV": [0.0, 0.2], "correction_for_the_hole's_images_already_included_eV": 2.47}}, {"line": "N 1s", "atom": "N5", "which_is": "surface N bonded to 2 H and Si, and to Hf of the species", "atoms_like_it_with_itself": 1, "bond_lengths_ang": {"H": [1.01, 1.02], "Si": [1.76], "species Hf": [2.52]}, "height_over_the_clean_face's_outermost_heavy_atom_ang": 0.1, "binding_energy_eV": {"r²SCAN": 402.63, "HSE06": 402.66, "PBEsol": 402.6}, "shifts": [{"from": "the substrate's own line", "eV": {"r²SCAN": 2.21, "HSE06": 2.22, "PBEsol": 2.05}, "initial-state_part_in_r²SCAN_eV": 1.43, "final-state_part_in_r²SCAN_eV": 0.78}], "in_r²SCAN": {"bader_charge_without_and_with_the_hole_e": [-1.61, -1.43], "correction_for_the_hole's_images_already_included_eV": 2.16}}, {"line": "N 1s", "atom": "N6", "which_is": "surface N bonded to H and Si, and to Hf of the species", "atoms_like_it_with_itself": 1, "bond_lengths_ang": {"H": [1.01], "Si": [1.69], "species Hf": [2.13]}, "hydrogen_bonds": ["accepted from N, 2.29 Å from the H"], "height_over_the_clean_face's_outermost_heavy_atom_ang": 0.1, "binding_energy_eV": {"r²SCAN": 400.19, "HSE06": 400.21, "PBEsol": 400.34}, "shifts": [{"from": "the substrate's own line", "eV": {"r²SCAN": -0.23, "HSE06": -0.22, "PBEsol": -0.21}, "initial-state_part_in_r²SCAN_eV": -0.38, "final-state_part_in_r²SCAN_eV": 0.15}], "in_r²SCAN": {"bader_charge_without_and_with_the_hole_e": [-1.81, -1.47], "correction_for_the_hole's_images_already_included_eV": 2.17}}, {"line": "N 1s", "atom": "N7", "which_is": "surface N bonded to 3 Si, and to Hf of the species", "atoms_like_it_with_itself": 1, "bond_lengths_ang": {"Si": [1.73, 1.75, 1.77], "species Hf": [2.75]}, "height_over_the_clean_face's_outermost_heavy_atom_ang": -1.2, "binding_energy_eV": {"r²SCAN": 400.68, "HSE06": 400.72, "PBEsol": 400.81}, "shifts": [{"from": "the substrate's own line", "eV": {"r²SCAN": 0.26, "HSE06": 0.28, "PBEsol": 0.26}, "initial-state_part_in_r²SCAN_eV": 0.22, "final-state_part_in_r²SCAN_eV": 0.04}], "in_r²SCAN": {"bader_charge_without_and_with_the_hole_e": [-2.3, -1.73], "correction_for_the_hole's_images_already_included_eV": 2.06}}], "agreement_of_the_functionals": {"shifts_whose_sign_they_agree_on": 9, "shifts_whose_sign_they_disagree_on": 0, "their_mean_span": "0.06 eV, or 4% of the shifts' mean size"}, "clean_face's_top_atoms'_binding_energies_in_r²SCAN_eV": ["N bonded to 2 H and Si, 0.0 Å deep: 402.16", "N bonded to H and 2 Si, 1.5 Å deep: 400.95", "N bonded to 3 Si, 1.2 Å deep: 400.59", "N bonded to 3 Si, 2.9 Å deep: 400.64"], "structure": {"about": "In Å, with z along the outward normal. The atoms with lines are numbered, and the rest of the species and the slab's nearest atoms follow.", "cell_ang": [[13.158, 0.0, 0.0], [-6.579, 11.395, 0.0], [0.0, 0.0, 23.0]], "atoms": ["Hf1 0.00 0.00 0.00", "N2 -1.56 -1.14 0.73", "C3 -2.75 -0.44 1.17", "N4 0.06 1.48 1.42", "N5 0.53 -2.11 -1.27", "N6 -0.99 1.37 -1.30", "N7 0.92 0.19 -2.59", "C -1.44 -2.42 1.38", "H -1.43 -2.32 2.48", "H -2.28 -3.09 1.13", "H -0.51 -2.92 1.10", "H -3.66 -1.03 1.00", "H -2.87 0.50 0.63", "H -2.71 -0.21 2.25", "N 1.87 -0.58 0.77", "H 2.34 -1.48 0.73", "H 2.36 -0.02 1.45", "H 0.40 1.38 2.37", "H -0.33 2.40 1.31", "H 1.50 -2.33 -1.07", "H -1.70 2.04 -1.05", "H 0.00 -2.96 -1.15", "Si -0.16 1.57 -2.76", "Si 0.25 -1.39 -2.85", "Si 2.64 0.43 -2.78", "H 2.81 0.85 -0.53", "H -1.80 -0.57 -2.21", "H -4.14 -2.67 -0.58", "H -2.65 -2.16 -1.11", "N -1.44 -1.21 -2.91", "N 3.28 -1.15 -2.90", "N 3.11 1.31 -1.39", "N 0.88 2.92 -2.87", "N -3.57 -2.46 -1.39", "H 1.62 2.90 -2.16", "H -3.65 2.02 -2.16", "N 3.12 1.20 -4.26", "N -1.06 1.60 -4.26", "N 0.69 -2.23 -4.28", "H 1.64 -4.71 -2.18", "H 3.38 -1.69 -2.05", "N 0.89 -4.65 -2.87", "N -3.28 2.65 -2.87"]}, "run_times": ["the ground state of a slab in VASP, in PBEsol and then r²SCAN and then HSE06, with its answer to a field (174 atoms): 1,503 s on 16 vCPUs (AMD EPYC).", "a core hole of a slab in VASP, in PBEsol and then r²SCAN and then HSE06, 7 runs (174 atoms): 814 to 1,643 s each on 16 vCPUs (AMD EPYC, Intel Xeon)."]}